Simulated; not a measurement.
{"series": "Added O atoms in amorphous In–Ga–Zn oxides in which Zn is 2/3 of the cations", "what_changes": "how much of the rest is Ga, in place of In, and the rate of cooling where the members' names differ in it", "about": "These values are gathered from the members' own records, and the series may have further members that aren't given here. A pair of members is compared in the methods that have both. The methods disagree on it if two put it in opposite orders, each by more than any stated margin, and it's otherwise too close to tell if one is within that margin. Signs are counted likewise. A percentage is null where the mean size is within the margin. Agreement between methods doesn't show that they're right.", "quantities": [{"quantity": "the mean over sites of the barrier of the lowest hop found at charge −2 (the spare oxide ion moves on), in eV", "methods_and_checks": ["Plane-wave PAW DFT in our DFT code, in periodic amorphous cells of about 72 metal atoms that a learned potential quenched and r²SCAN relaxed. r²SCAN found the structures, and the hybrids are single points there. DD-PBE0 has 1/ε∞ of exact exchange, and HISS is a double range-separated hybrid. Each site is an O that was chosen at random, apart from its cell's others. \"HSE06, relaxed\" is no single point, but has each structure converged again in HSE06. At each charge DFT relaxed starting structures about the site. Where a first round of those gave a form of the wanted sort, with an even number of electrons, a learned potential proposed more. The lowest form of that sort was taken, which needn't be the lowest in the cell. Where hops were searched, it then settled, step by step, into any lower minimum that it reaches with its charge kept, either over less than 0.2 eV or, if that minimum is no hop away, by a way no higher than its lowest hop. The film wasn't annealed about it. At −2 the added O is an oxide ion like the rest, and is taken to be the one that is left over when all O are matched to the perfect film's sites by the least movement. At 0 two O are bonded, as a peroxide. The first starts lay within about 3.5 Å of the chosen O, and were followed wherever they relaxed to. The charge −1, which has one hole within 4.2 Å of the added O, was searched from their forms. A single hole counts as trapped if two atoms have at least 0.45 of its spin in r²SCAN, by Hirshfeld's moments. r²SCAN tends to spread a hole, and to distort the film too little about it. It may find none where a hybrid would, and the hybrids' single points may bind one too weakly. That, or a missed form, would make the correlation energy U too low. So a hole was also relaxed in HSE06 directly, with the metals pushed back from one O near the defect, and the spin set there. It began from r²SCAN's lowest minimum, or from the form with no hole, and r²SCAN's starts may include its result. In \"HSE06, relaxed\", levels and comparisons between sites take the lower of the two forms, unless that hole went over 4.2 Å away. Where it's over 0.1 eV the lower, those comparisons leave out the other methods' values that involve this charge, as a film's means always do. They leave out those values in every method where HSE06's hole didn't stay at the defect, and r²SCAN's lies over 0.2 eV above one that spread or went elsewhere. A hop moves the defect by over 1.5 Å, or changes which anions are bonded to each other. It keeps its charge all the way, and in r²SCAN has a barrier back of at least 0.15 eV. Ways on which the charge leaves for a band weren't aimed at, and don't count. An oxide ion often moves by pushing on the next, so any O within 3 Å of it may make that move. But where the spare's own place moves no more than 1.5 Å, it's called a rearrangement, and isn't ranked among the ion's hops. A peroxide's paths were searched without spin, so a lower one on which its two holes part would be missed. A hop's barrier is r²SCAN's highest saddle over the start, with no zero-point energy or correction for images. Where it has several, those within 0.1 eV of that one were tested too, and some lower ones, as where its prefactor is large. So was every saddle at which a peroxide's bond is over 1.6 Å long, or shared with a third O, as the hybrids raise those. Its rate adds the waiting time over any of them that lengthens the wait by a quarter or more in some method. An untested one may still be the slowest. A rate is along that one way, and counts no time in any minimum but the start. A hop's end may fall further. A single hop may be undone, so these aren't the activation energies of diffusion. A hop is a site's lowest of its sort in r²SCAN, even where the defect would sooner ionise. A site has no value where none of that sort was converged, and may have none where its search suggests a lower one, so those that have one needn't be typical. Nor has it one in a method in which the hop is shallow, with a filled level at its start or a counted saddle over the conduction edge or within 0.3 eV of it. Of a site's hops that end with the same sort of bonds among anions, only the lowest counts, and none does where a lower way was left unjoined. Two sites that lead to one form and hop count once. The methods share their sites, so they can agree on a difference that is only the sites' scatter. At 14 sites of seven such defects in two compositions, r²SCAN's search was repeated with about twice the starts and paths. Two, of F and Cl in an O's place, found lower starts and hadn't ended. Of the others' 14 lowest barriers, eight stayed within 0.05 eV, and six fell, by 3 to 23%, so a lower hop is often missed. Converged again in cells four times as large, in r²SCAN at the lower cutoff, 13 barriers moved by 0.06 eV (root mean square; 4% of their mean), and one of them by about 20%. Another, which moves 26 atoms, didn't converge there. At the same structures, 94 r²SCAN barriers, none of them O₂'s, differed in VASP by 0.05 eV (root mean square; 4% of their mean), and the oxide ion's by 9%. Against the RPA at the same structures, 131 barriers of F, Cl, N₂ and the oxide ion differed by 8% in r²SCAN, 4% in HSE06, 5% in DD-PBE0 and 14% in HISS (root mean squares, over their mean of 1.3 eV). But 31 of a peroxide were on average 5% under the RPA's in r²SCAN, and 28% over it in HSE06, 33% in DD-PBE0 and 55% in HISS. These defects' prefactors weren't tested, and nor was the harmonic approximation. We know of no measured barrier or rate that is surely this defect's, so these values are unchecked."], "members": [{"member": "In:Ga:Zn = 1:0:2, cooled at 10 K/ps", "note": "Over 11 of 14 sites, with a standard error of about 0.10. At 2 of them, in some method and with electrons at the conduction edge, the defect may sooner change its charge.", "r²SCAN": 0.76, "HSE06": 0.79, "DD-PBE0": 0.79, "HISS": 0.84, "HSE06, relaxed": 0.78}, {"member": "In:Ga:Zn = 1:1:4, cooled at 10 K/ps", "note": "Over 10 of 12 sites, with a standard error of about 0.08.", "r²SCAN": 0.73, "HSE06": 0.74, "DD-PBE0": 0.74, "HISS": 0.73, "HSE06, relaxed": 0.75}, {"member": "In:Ga:Zn = 0:1:2, cooled at 30 K/ps", "note": "Over 14 of 14 sites, with a standard error of about 0.11. At 3 of them, in some method and with electrons at the conduction edge, the defect may sooner change its charge.", "r²SCAN": 0.83, "HSE06": 0.88, "DD-PBE0": 0.91, "HISS": 0.99, "HSE06, relaxed": 0.89}], "agreement": {"margin": 0.15, "all methods": {"on_each_member's_sign": {"agree": 3, "disagree": 0}, "on_each_pair's_order": {"agree": 0, "disagree": 0, "too_close_to_tell": 3}}, "HSE06 against r²SCAN": {"on_each_member's_sign": {"agree": 3, "disagree": 0}, "on_each_pair's_order": {"agree": 0, "disagree": 0, "too_close_to_tell": 3}, "mean_difference": 0.03, "mean_absolute_difference_as_percent_of_the_mean_size": 3.9, "mean_absolute_difference_in_changes_between_members_as_percent_of_their_mean_size": null}, "DD-PBE0 against r²SCAN": {"on_each_member's_sign": {"agree": 3, "disagree": 0}, "on_each_pair's_order": {"agree": 0, "disagree": 0, "too_close_to_tell": 3}, "mean_difference": 0.04, "mean_absolute_difference_as_percent_of_the_mean_size": 5.2, "mean_absolute_difference_in_changes_between_members_as_percent_of_their_mean_size": null}, "HISS against r²SCAN": {"on_each_member's_sign": {"agree": 3, "disagree": 0}, "on_each_pair's_order": {"agree": 0, "disagree": 0, "too_close_to_tell": 3}, "mean_difference": 0.08, "mean_absolute_difference_as_percent_of_the_mean_size": 10.3, "mean_absolute_difference_in_changes_between_members_as_percent_of_their_mean_size": null}, "HSE06, relaxed against r²SCAN": {"on_each_member's_sign": {"agree": 3, "disagree": 0}, "on_each_pair's_order": {"agree": 0, "disagree": 0, "too_close_to_tell": 3}, "mean_difference": 0.0333, "mean_absolute_difference_as_percent_of_the_mean_size": 4.3, "mean_absolute_difference_in_changes_between_members_as_percent_of_their_mean_size": null}}}, {"quantity": "the mean over sites of log10 of the rate per second of the lowest hop found at charge −2 (the spare oxide ion moves on), at 400 °C", "methods_and_checks": ["Plane-wave PAW DFT in our DFT code, in periodic amorphous cells of about 72 metal atoms that a learned potential quenched and r²SCAN relaxed. r²SCAN found the structures, and the hybrids are single points there. DD-PBE0 has 1/ε∞ of exact exchange, and HISS is a double range-separated hybrid. Each site is an O that was chosen at random, apart from its cell's others. \"HSE06, relaxed\" is no single point, but has each structure converged again in HSE06. At each charge DFT relaxed starting structures about the site. Where a first round of those gave a form of the wanted sort, with an even number of electrons, a learned potential proposed more. The lowest form of that sort was taken, which needn't be the lowest in the cell. Where hops were searched, it then settled, step by step, into any lower minimum that it reaches with its charge kept, either over less than 0.2 eV or, if that minimum is no hop away, by a way no higher than its lowest hop. The film wasn't annealed about it. At −2 the added O is an oxide ion like the rest, and is taken to be the one that is left over when all O are matched to the perfect film's sites by the least movement. At 0 two O are bonded, as a peroxide. The first starts lay within about 3.5 Å of the chosen O, and were followed wherever they relaxed to. The charge −1, which has one hole within 4.2 Å of the added O, was searched from their forms. A single hole counts as trapped if two atoms have at least 0.45 of its spin in r²SCAN, by Hirshfeld's moments. r²SCAN tends to spread a hole, and to distort the film too little about it. It may find none where a hybrid would, and the hybrids' single points may bind one too weakly. That, or a missed form, would make the correlation energy U too low. So a hole was also relaxed in HSE06 directly, with the metals pushed back from one O near the defect, and the spin set there. It began from r²SCAN's lowest minimum, or from the form with no hole, and r²SCAN's starts may include its result. In \"HSE06, relaxed\", levels and comparisons between sites take the lower of the two forms, unless that hole went over 4.2 Å away. Where it's over 0.1 eV the lower, those comparisons leave out the other methods' values that involve this charge, as a film's means always do. They leave out those values in every method where HSE06's hole didn't stay at the defect, and r²SCAN's lies over 0.2 eV above one that spread or went elsewhere. A hop moves the defect by over 1.5 Å, or changes which anions are bonded to each other. It keeps its charge all the way, and in r²SCAN has a barrier back of at least 0.15 eV. Ways on which the charge leaves for a band weren't aimed at, and don't count. An oxide ion often moves by pushing on the next, so any O within 3 Å of it may make that move. But where the spare's own place moves no more than 1.5 Å, it's called a rearrangement, and isn't ranked among the ion's hops. A peroxide's paths were searched without spin, so a lower one on which its two holes part would be missed. A hop's barrier is r²SCAN's highest saddle over the start, with no zero-point energy or correction for images. Where it has several, those within 0.1 eV of that one were tested too, and some lower ones, as where its prefactor is large. So was every saddle at which a peroxide's bond is over 1.6 Å long, or shared with a third O, as the hybrids raise those. Its rate adds the waiting time over any of them that lengthens the wait by a quarter or more in some method. An untested one may still be the slowest. A rate is along that one way, and counts no time in any minimum but the start. A hop's end may fall further. A single hop may be undone, so these aren't the activation energies of diffusion. A hop is a site's lowest of its sort in r²SCAN, even where the defect would sooner ionise. A site has no value where none of that sort was converged, and may have none where its search suggests a lower one, so those that have one needn't be typical. Nor has it one in a method in which the hop is shallow, with a filled level at its start or a counted saddle over the conduction edge or within 0.3 eV of it. Of a site's hops that end with the same sort of bonds among anions, only the lowest counts, and none does where a lower way was left unjoined. Rates are from harmonic transition-state theory with quantum modes and no thermal expansion, times Skodje and Truhlar's tunnelling factor for a parabolic barrier. A prefactor is one saddle's rate divided by exp(−barrier/kT), so it includes the zero-point energy, which the barrier leaves out. Every method's rate has r²SCAN's prefactor, in which any other mode within 15 cm⁻¹ of zero counts as 15. Two sites that lead to one form and hop count once. The methods share their sites, so they can agree on a difference that is only the sites' scatter. At 14 sites of seven such defects in two compositions, r²SCAN's search was repeated with about twice the starts and paths. Two, of F and Cl in an O's place, found lower starts and hadn't ended. Of the others' 14 lowest barriers, eight stayed within 0.05 eV, and six fell, by 3 to 23%, so a lower hop is often missed. Converged again in cells four times as large, in r²SCAN at the lower cutoff, 13 barriers moved by 0.06 eV (root mean square; 4% of their mean), and one of them by about 20%. Another, which moves 26 atoms, didn't converge there. At the same structures, 94 r²SCAN barriers, none of them O₂'s, differed in VASP by 0.05 eV (root mean square; 4% of their mean), and the oxide ion's by 9%. Against the RPA at the same structures, 131 barriers of F, Cl, N₂ and the oxide ion differed by 8% in r²SCAN, 4% in HSE06, 5% in DD-PBE0 and 14% in HISS (root mean squares, over their mean of 1.3 eV). But 31 of a peroxide were on average 5% under the RPA's in r²SCAN, and 28% over it in HSE06, 33% in DD-PBE0 and 55% in HISS. These defects' prefactors weren't tested, and nor was the harmonic approximation. We know of no measured barrier or rate that is surely this defect's, so these values are unchecked."], "members": [{"member": "In:Ga:Zn = 1:0:2, cooled at 10 K/ps", "note": "Over 11 of 14 sites, with a standard error of about 0.69. At 2 of them, in some method and with electrons at the conduction edge, the defect may sooner change its charge.", "r²SCAN": 7.5, "HSE06": 7.4, "DD-PBE0": 7.3, "HISS": 7.0, "HSE06, relaxed": 7.4}, {"member": "In:Ga:Zn = 1:1:4, cooled at 10 K/ps", "note": "Over 10 of 12 sites, with a standard error of about 0.61.", "r²SCAN": 7.5, "HSE06": 7.4, "DD-PBE0": 7.4, "HISS": 7.4, "HSE06, relaxed": 7.3}, {"member": "In:Ga:Zn = 0:1:2, cooled at 30 K/ps", "note": "Over 14 of 14 sites, with a standard error of about 0.72. At 3 of them, in some method and with electrons at the conduction edge, the defect may sooner change its charge.", "r²SCAN": 7.0, "HSE06": 6.7, "DD-PBE0": 6.5, "HISS": 5.9, "HSE06, relaxed": 6.7}], "agreement": {"margin": 1.01, "all methods": {"on_each_member's_sign": {"agree": 3, "disagree": 0}, "on_each_pair's_order": {"agree": 0, "disagree": 0, "too_close_to_tell": 3}}, "HSE06 against r²SCAN": {"on_each_member's_sign": {"agree": 3, "disagree": 0}, "on_each_pair's_order": {"agree": 0, "disagree": 0, "too_close_to_tell": 3}, "mean_difference": -0.167, "mean_absolute_difference_as_percent_of_the_mean_size": 2.3, "mean_absolute_difference_in_changes_between_members_as_percent_of_their_mean_size": null}, "DD-PBE0 against r²SCAN": {"on_each_member's_sign": {"agree": 3, "disagree": 0}, "on_each_pair's_order": {"agree": 0, "disagree": 0, "too_close_to_tell": 3}, "mean_difference": -0.267, "mean_absolute_difference_as_percent_of_the_mean_size": 3.6, "mean_absolute_difference_in_changes_between_members_as_percent_of_their_mean_size": null}, "HISS against r²SCAN": {"on_each_member's_sign": {"agree": 3, "disagree": 0}, "on_each_pair's_order": {"agree": 0, "disagree": 0, "too_close_to_tell": 3}, "mean_difference": -0.567, "mean_absolute_difference_as_percent_of_the_mean_size": 7.7, "mean_absolute_difference_in_changes_between_members_as_percent_of_their_mean_size": null}, "HSE06, relaxed against r²SCAN": {"on_each_member's_sign": {"agree": 3, "disagree": 0}, "on_each_pair's_order": {"agree": 0, "disagree": 0, "too_close_to_tell": 3}, "mean_difference": -0.2, "mean_absolute_difference_as_percent_of_the_mean_size": 2.7, "mean_absolute_difference_in_changes_between_members_as_percent_of_their_mean_size": null}}}, {"quantity": "the mean over sites of the barrier of the lowest hop found at charge 0 (the O–O bond passes to another pair of O), in eV", "methods_and_checks": ["Plane-wave PAW DFT in our DFT code, in periodic amorphous cells of about 72 metal atoms that a learned potential quenched and r²SCAN relaxed. r²SCAN found the structures, and the hybrids are single points there. DD-PBE0 has 1/ε∞ of exact exchange, and HISS is a double range-separated hybrid. Each site is an O that was chosen at random, apart from its cell's others. \"HSE06, relaxed\" is no single point, but has each structure converged again in HSE06. At each charge DFT relaxed starting structures about the site. Where a first round of those gave a form of the wanted sort, with an even number of electrons, a learned potential proposed more. The lowest form of that sort was taken, which needn't be the lowest in the cell. Where hops were searched, it then settled, step by step, into any lower minimum that it reaches with its charge kept, either over less than 0.2 eV or, if that minimum is no hop away, by a way no higher than its lowest hop. The film wasn't annealed about it. At −2 the added O is an oxide ion like the rest, and is taken to be the one that is left over when all O are matched to the perfect film's sites by the least movement. At 0 two O are bonded, as a peroxide. The first starts lay within about 3.5 Å of the chosen O, and were followed wherever they relaxed to. The charge −1, which has one hole within 4.2 Å of the added O, was searched from their forms. A single hole counts as trapped if two atoms have at least 0.45 of its spin in r²SCAN, by Hirshfeld's moments. r²SCAN tends to spread a hole, and to distort the film too little about it. It may find none where a hybrid would, and the hybrids' single points may bind one too weakly. That, or a missed form, would make the correlation energy U too low. So a hole was also relaxed in HSE06 directly, with the metals pushed back from one O near the defect, and the spin set there. It began from r²SCAN's lowest minimum, or from the form with no hole, and r²SCAN's starts may include its result. In \"HSE06, relaxed\", levels and comparisons between sites take the lower of the two forms, unless that hole went over 4.2 Å away. Where it's over 0.1 eV the lower, those comparisons leave out the other methods' values that involve this charge, as a film's means always do. They leave out those values in every method where HSE06's hole didn't stay at the defect, and r²SCAN's lies over 0.2 eV above one that spread or went elsewhere. A hop moves the defect by over 1.5 Å, or changes which anions are bonded to each other. It keeps its charge all the way, and in r²SCAN has a barrier back of at least 0.15 eV. Ways on which the charge leaves for a band weren't aimed at, and don't count. An oxide ion often moves by pushing on the next, so any O within 3 Å of it may make that move. But where the spare's own place moves no more than 1.5 Å, it's called a rearrangement, and isn't ranked among the ion's hops. A peroxide's paths were searched without spin, so a lower one on which its two holes part would be missed. A hop's barrier is r²SCAN's highest saddle over the start, with no zero-point energy or correction for images. Where it has several, those within 0.1 eV of that one were tested too, and some lower ones, as where its prefactor is large. So was every saddle at which a peroxide's bond is over 1.6 Å long, or shared with a third O, as the hybrids raise those. Its rate adds the waiting time over any of them that lengthens the wait by a quarter or more in some method. An untested one may still be the slowest. A rate is along that one way, and counts no time in any minimum but the start. A hop's end may fall further. A single hop may be undone, so these aren't the activation energies of diffusion. A hop is a site's lowest of its sort in r²SCAN, even where the defect would sooner ionise. A site has no value where none of that sort was converged, and may have none where its search suggests a lower one, so those that have one needn't be typical. Nor has it one in a method in which the hop is shallow, with a filled level at its start or a counted saddle over the conduction edge or within 0.3 eV of it. Of a site's hops that end with the same sort of bonds among anions, only the lowest counts, and none does where a lower way was left unjoined. Two sites that lead to one form and hop count once. The methods share their sites, so they can agree on a difference that is only the sites' scatter. At 14 sites of seven such defects in two compositions, r²SCAN's search was repeated with about twice the starts and paths. Two, of F and Cl in an O's place, found lower starts and hadn't ended. Of the others' 14 lowest barriers, eight stayed within 0.05 eV, and six fell, by 3 to 23%, so a lower hop is often missed. Converged again in cells four times as large, in r²SCAN at the lower cutoff, 13 barriers moved by 0.06 eV (root mean square; 4% of their mean), and one of them by about 20%. Another, which moves 26 atoms, didn't converge there. At the same structures, 94 r²SCAN barriers, none of them O₂'s, differed in VASP by 0.05 eV (root mean square; 4% of their mean), and the oxide ion's by 9%. Against the RPA at the same structures, 131 barriers of F, Cl, N₂ and the oxide ion differed by 8% in r²SCAN, 4% in HSE06, 5% in DD-PBE0 and 14% in HISS (root mean squares, over their mean of 1.3 eV). But 31 of a peroxide were on average 5% under the RPA's in r²SCAN, and 28% over it in HSE06, 33% in DD-PBE0 and 55% in HISS. These defects' prefactors weren't tested, and nor was the harmonic approximation. We know of no measured barrier or rate that is surely this defect's, so these values are unchecked."], "members": [{"member": "In:Ga:Zn = 1:0:2, cooled at 10 K/ps", "note": "Over 14 of 14 sites, with a standard error of about 0.06. At 14 of them, in some method and with electrons at the conduction edge, the defect may sooner change its charge.", "r²SCAN": 1.04, "HSE06": 1.48, "DD-PBE0": 1.49, "HISS": 1.8, "HSE06, relaxed": 1.47}, {"member": "In:Ga:Zn = 1:1:4, cooled at 10 K/ps", "note": "Over 12 of 12 sites, with a standard error of about 0.10. At 12 of them, in some method and with electrons at the conduction edge, the defect may sooner change its charge.", "r²SCAN": 1.0, "HSE06": 1.4, "DD-PBE0": 1.46, "HISS": 1.71, "HSE06, relaxed": 1.39}, {"member": "In:Ga:Zn = 0:1:2, cooled at 30 K/ps", "note": "Over 14 of 14 sites, with a standard error of about 0.08. At 14 of them, in some method and with electrons at the conduction edge, the defect may sooner change its charge.", "r²SCAN": 1.05, "HSE06": 1.48, "DD-PBE0": 1.61, "HISS": 1.81, "HSE06, relaxed": 1.47}], "agreement": {"margin": 0.14, "all methods": {"on_each_member's_sign": {"agree": 3, "disagree": 0}, "on_each_pair's_order": {"agree": 0, "disagree": 0, "too_close_to_tell": 3}}, "HSE06 against r²SCAN": {"on_each_member's_sign": {"agree": 3, "disagree": 0}, "on_each_pair's_order": {"agree": 0, "disagree": 0, "too_close_to_tell": 3}, "mean_difference": 0.423, "mean_absolute_difference_as_percent_of_the_mean_size": 41.1, "mean_absolute_difference_in_changes_between_members_as_percent_of_their_mean_size": null}, "DD-PBE0 against r²SCAN": {"on_each_member's_sign": {"agree": 3, "disagree": 0}, "on_each_pair's_order": {"agree": 0, "disagree": 0, "too_close_to_tell": 3}, "mean_difference": 0.49, "mean_absolute_difference_as_percent_of_the_mean_size": 47.6, "mean_absolute_difference_in_changes_between_members_as_percent_of_their_mean_size": null}, "HISS against r²SCAN": {"on_each_member's_sign": {"agree": 3, "disagree": 0}, "on_each_pair's_order": {"agree": 0, "disagree": 0, "too_close_to_tell": 3}, "mean_difference": 0.743, "mean_absolute_difference_as_percent_of_the_mean_size": 72.2, "mean_absolute_difference_in_changes_between_members_as_percent_of_their_mean_size": null}, "HSE06, relaxed against r²SCAN": {"on_each_member's_sign": {"agree": 3, "disagree": 0}, "on_each_pair's_order": {"agree": 0, "disagree": 0, "too_close_to_tell": 3}, "mean_difference": 0.413, "mean_absolute_difference_as_percent_of_the_mean_size": 40.1, "mean_absolute_difference_in_changes_between_members_as_percent_of_their_mean_size": null}}}, {"quantity": "the mean over sites of log10 of the rate per second of the lowest hop found at charge 0 (the O–O bond passes to another pair of O), at 400 °C", "methods_and_checks": ["Plane-wave PAW DFT in our DFT code, in periodic amorphous cells of about 72 metal atoms that a learned potential quenched and r²SCAN relaxed. r²SCAN found the structures, and the hybrids are single points there. DD-PBE0 has 1/ε∞ of exact exchange, and HISS is a double range-separated hybrid. Each site is an O that was chosen at random, apart from its cell's others. \"HSE06, relaxed\" is no single point, but has each structure converged again in HSE06. At each charge DFT relaxed starting structures about the site. Where a first round of those gave a form of the wanted sort, with an even number of electrons, a learned potential proposed more. The lowest form of that sort was taken, which needn't be the lowest in the cell. Where hops were searched, it then settled, step by step, into any lower minimum that it reaches with its charge kept, either over less than 0.2 eV or, if that minimum is no hop away, by a way no higher than its lowest hop. The film wasn't annealed about it. At −2 the added O is an oxide ion like the rest, and is taken to be the one that is left over when all O are matched to the perfect film's sites by the least movement. At 0 two O are bonded, as a peroxide. The first starts lay within about 3.5 Å of the chosen O, and were followed wherever they relaxed to. The charge −1, which has one hole within 4.2 Å of the added O, was searched from their forms. A single hole counts as trapped if two atoms have at least 0.45 of its spin in r²SCAN, by Hirshfeld's moments. r²SCAN tends to spread a hole, and to distort the film too little about it. It may find none where a hybrid would, and the hybrids' single points may bind one too weakly. That, or a missed form, would make the correlation energy U too low. So a hole was also relaxed in HSE06 directly, with the metals pushed back from one O near the defect, and the spin set there. It began from r²SCAN's lowest minimum, or from the form with no hole, and r²SCAN's starts may include its result. In \"HSE06, relaxed\", levels and comparisons between sites take the lower of the two forms, unless that hole went over 4.2 Å away. Where it's over 0.1 eV the lower, those comparisons leave out the other methods' values that involve this charge, as a film's means always do. They leave out those values in every method where HSE06's hole didn't stay at the defect, and r²SCAN's lies over 0.2 eV above one that spread or went elsewhere. A hop moves the defect by over 1.5 Å, or changes which anions are bonded to each other. It keeps its charge all the way, and in r²SCAN has a barrier back of at least 0.15 eV. Ways on which the charge leaves for a band weren't aimed at, and don't count. An oxide ion often moves by pushing on the next, so any O within 3 Å of it may make that move. But where the spare's own place moves no more than 1.5 Å, it's called a rearrangement, and isn't ranked among the ion's hops. A peroxide's paths were searched without spin, so a lower one on which its two holes part would be missed. A hop's barrier is r²SCAN's highest saddle over the start, with no zero-point energy or correction for images. Where it has several, those within 0.1 eV of that one were tested too, and some lower ones, as where its prefactor is large. So was every saddle at which a peroxide's bond is over 1.6 Å long, or shared with a third O, as the hybrids raise those. Its rate adds the waiting time over any of them that lengthens the wait by a quarter or more in some method. An untested one may still be the slowest. A rate is along that one way, and counts no time in any minimum but the start. A hop's end may fall further. A single hop may be undone, so these aren't the activation energies of diffusion. A hop is a site's lowest of its sort in r²SCAN, even where the defect would sooner ionise. A site has no value where none of that sort was converged, and may have none where its search suggests a lower one, so those that have one needn't be typical. Nor has it one in a method in which the hop is shallow, with a filled level at its start or a counted saddle over the conduction edge or within 0.3 eV of it. Of a site's hops that end with the same sort of bonds among anions, only the lowest counts, and none does where a lower way was left unjoined. Rates are from harmonic transition-state theory with quantum modes and no thermal expansion, times Skodje and Truhlar's tunnelling factor for a parabolic barrier. A prefactor is one saddle's rate divided by exp(−barrier/kT), so it includes the zero-point energy, which the barrier leaves out. Every method's rate has r²SCAN's prefactor, in which any other mode within 15 cm⁻¹ of zero counts as 15. Two sites that lead to one form and hop count once. The methods share their sites, so they can agree on a difference that is only the sites' scatter. At 14 sites of seven such defects in two compositions, r²SCAN's search was repeated with about twice the starts and paths. Two, of F and Cl in an O's place, found lower starts and hadn't ended. Of the others' 14 lowest barriers, eight stayed within 0.05 eV, and six fell, by 3 to 23%, so a lower hop is often missed. Converged again in cells four times as large, in r²SCAN at the lower cutoff, 13 barriers moved by 0.06 eV (root mean square; 4% of their mean), and one of them by about 20%. Another, which moves 26 atoms, didn't converge there. At the same structures, 94 r²SCAN barriers, none of them O₂'s, differed in VASP by 0.05 eV (root mean square; 4% of their mean), and the oxide ion's by 9%. Against the RPA at the same structures, 131 barriers of F, Cl, N₂ and the oxide ion differed by 8% in r²SCAN, 4% in HSE06, 5% in DD-PBE0 and 14% in HISS (root mean squares, over their mean of 1.3 eV). But 31 of a peroxide were on average 5% under the RPA's in r²SCAN, and 28% over it in HSE06, 33% in DD-PBE0 and 55% in HISS. These defects' prefactors weren't tested, and nor was the harmonic approximation. We know of no measured barrier or rate that is surely this defect's, so these values are unchecked."], "members": [{"member": "In:Ga:Zn = 1:0:2, cooled at 10 K/ps", "note": "Over 14 of 14 sites, with a standard error of about 0.45. At 14 of them, in some method and with electrons at the conduction edge, the defect may sooner change its charge.", "r²SCAN": 5.8, "HSE06": 2.6, "DD-PBE0": 2.5, "HISS": 0.1, "HSE06, relaxed": 2.6}, {"member": "In:Ga:Zn = 1:1:4, cooled at 10 K/ps", "note": "Over 12 of 12 sites, with a standard error of about 0.51. At 12 of them, in some method and with electrons at the conduction edge, the defect may sooner change its charge.", "r²SCAN": 6.0, "HSE06": 2.8, "DD-PBE0": 2.4, "HISS": 0.4, "HSE06, relaxed": 2.9}, {"member": "In:Ga:Zn = 0:1:2, cooled at 30 K/ps", "note": "Over 13 of 14 sites, with a standard error of about 0.55. At 13 of them, in some method and with electrons at the conduction edge, the defect may sooner change its charge.", "r²SCAN": 5.4, "HSE06": 2.1, "DD-PBE0": 1.2, "HISS": -0.4, "HSE06, relaxed": 2.2}], "agreement": {"margin": 0.78, "all methods": {"on_each_member's_sign": {"agree": 0, "disagree": 0, "too_close_to_tell": 3}, "on_each_pair's_order": {"agree": 0, "disagree": 0, "too_close_to_tell": 3}}, "HSE06 against r²SCAN": {"on_each_member's_sign": {"agree": 3, "disagree": 0}, "on_each_pair's_order": {"agree": 0, "disagree": 0, "too_close_to_tell": 3}, "mean_difference": -3.23, "mean_absolute_difference_as_percent_of_the_mean_size": 56.4, "mean_absolute_difference_in_changes_between_members_as_percent_of_their_mean_size": null}, "DD-PBE0 against r²SCAN": {"on_each_member's_sign": {"agree": 3, "disagree": 0}, "on_each_pair's_order": {"agree": 0, "disagree": 0, "too_close_to_tell": 3}, "mean_difference": -3.7, "mean_absolute_difference_as_percent_of_the_mean_size": 64.5, "mean_absolute_difference_in_changes_between_members_as_percent_of_their_mean_size": null}, "HISS against r²SCAN": {"on_each_member's_sign": {"agree": 0, "disagree": 0, "too_close_to_tell": 3}, "on_each_pair's_order": {"agree": 0, "disagree": 0, "too_close_to_tell": 3}, "mean_difference": -5.7, "mean_absolute_difference_as_percent_of_the_mean_size": 99.4, "mean_absolute_difference_in_changes_between_members_as_percent_of_their_mean_size": null}, "HSE06, relaxed against r²SCAN": {"on_each_member's_sign": {"agree": 3, "disagree": 0}, "on_each_pair's_order": {"agree": 0, "disagree": 0, "too_close_to_tell": 3}, "mean_difference": -3.17, "mean_absolute_difference_as_percent_of_the_mean_size": 55.2, "mean_absolute_difference_in_changes_between_members_as_percent_of_their_mean_size": null}}}, {"quantity": "the mean over sites of the level (0/−2) from the conduction edge, in eV", "methods_and_checks": ["Plane-wave PAW DFT in our DFT code, in periodic amorphous cells of about 72 metal atoms that a learned potential quenched and r²SCAN relaxed. r²SCAN found the structures, and the hybrids are single points there. DD-PBE0 has 1/ε∞ of exact exchange, and HISS is a double range-separated hybrid. Each site is an O that was chosen at random, apart from its cell's others. \"HSE06, relaxed\" is no single point, but has each structure converged again in HSE06. At each charge DFT relaxed starting structures about the site. Where a first round of those gave a form of the wanted sort, with an even number of electrons, a learned potential proposed more. The lowest form of that sort was taken, which needn't be the lowest in the cell. Where hops were searched, it then settled, step by step, into any lower minimum that it reaches with its charge kept, either over less than 0.2 eV or, if that minimum is no hop away, by a way no higher than its lowest hop. The film wasn't annealed about it. At −2 the added O is an oxide ion like the rest, and is taken to be the one that is left over when all O are matched to the perfect film's sites by the least movement. At 0 two O are bonded, as a peroxide. The first starts lay within about 3.5 Å of the chosen O, and were followed wherever they relaxed to. The charge −1, which has one hole within 4.2 Å of the added O, was searched from their forms. A single hole counts as trapped if two atoms have at least 0.45 of its spin in r²SCAN, by Hirshfeld's moments. r²SCAN tends to spread a hole, and to distort the film too little about it. It may find none where a hybrid would, and the hybrids' single points may bind one too weakly. That, or a missed form, would make the correlation energy U too low. So a hole was also relaxed in HSE06 directly, with the metals pushed back from one O near the defect, and the spin set there. It began from r²SCAN's lowest minimum, or from the form with no hole, and r²SCAN's starts may include its result. In \"HSE06, relaxed\", levels and comparisons between sites take the lower of the two forms, unless that hole went over 4.2 Å away. Where it's over 0.1 eV the lower, those comparisons leave out the other methods' values that involve this charge, as a film's means always do. They leave out those values in every method where HSE06's hole didn't stay at the defect, and r²SCAN's lies over 0.2 eV above one that spread or went elsewhere. A formation energy has the Fermi level at the same method's conduction edge, counts O from ½O₂ at rest, and has Kumagai and Oba's correction for a charge's images. A level (q/q′) is the Fermi level at which those charges' lowest forms tie. Unless they say otherwise, levels are counted from the same method's conduction edge in the perfect cell, with its atoms at rest, so a positive one is in the band. The valence edge is that cell's highest filled level, and a level under it means that the holes would rather be in the band. Two charges' forms may lie at different places, and what is calculated from both then includes the energy of that move. A site that has no such form, as one that traps nothing, has no value. Two sites that lead to one form count once. The methods share their sites, so they can agree on a difference that is only the sites' scatter. At 30 sites of ten such defects in three compositions, r²SCAN's search was repeated with up to twice the starts and other random shakes. Of their 55 forms, 51 kept their energy within 0.05 eV. The other four differed by 0.3 to 0.5 eV (20 to 35% of r²SCAN's mean gap), two each way, so a search can miss a lower form. In cells four times as large, relaxed again in r²SCAN at the lower cutoff and with no new search, 55 formation energies moved by 0.13 eV, and 39 levels by 0.12 (root mean squares; both about 9% of that gap). Those of charged added O, of two holes and of two trapped electrons moved by up to 0.5. At the same structures, 16 r²SCAN levels differed in VASP by 0.04 eV, and 47 formation energies by 0.08 (root mean squares; 3 and 6% of that gap). From each method's conduction edge, 27 two-electron levels of added O, and of N, F or Cl in an O's place, lay on average 0.60 eV higher in r²SCAN than in the RPA with G₀W₀'s edge, and 0.42 higher in HSE06 (20 and 14% of G₀W₀'s gap). DD-PBE0's and HISS's differed from the RPA's by 2 and 4% of it (root mean squares). No energy or level of this defect in an amorphous film was compared with a measurement, so those and their trends with composition are unchecked. We found no sound measured energy of a peroxide of In, Ga or Zn. In crystals, the enthalpies of making Li₂O₂, SrO₂ and BaO₂ from their metals' oxides and O₂ were compared with measured ones, at 298 K and with r²SCAN's harmonic modes. HSE06's were too high by 0.29 eV for each added O (a root mean square; 49% of their size), which misses our bar of 0.2 eV, DD-PBE0's by 49%, HISS's by 41% and r²SCAN's by 27%. HSE06's changes between metals were off by 17% of the measured changes, within our bar of 50%. HSE06's gap of amorphous InGaZnO₄ is 21% under measured ones, and DD-PBE0's and HISS's are 8 to 9% over."], "members": [{"member": "In:Ga:Zn = 1:0:2, cooled at 10 K/ps", "note": "Over 14 of 14 sites, with a standard error of about 0.07. Hops were searched at 14 sites, which lets a form settle lower.", "r²SCAN": -0.62, "HSE06": -0.76, "DD-PBE0": -1.06, "HISS": -1.18, "HSE06, relaxed": -0.79}, {"member": "In:Ga:Zn = 1:1:4, cooled at 10 K/ps", "note": "Over 12 of 12 sites, with a standard error of about 0.08. Hops were searched at 12 sites, which lets a form settle lower.", "r²SCAN": -0.86, "HSE06": -1.05, "DD-PBE0": -1.43, "HISS": -1.44, "HSE06, relaxed": -1.07}, {"member": "In:Ga:Zn = 0:1:2, cooled at 30 K/ps", "note": "Over 14 of 14 sites, with a standard error of about 0.06. Hops were searched at 14 sites, which lets a form settle lower.", "r²SCAN": -1.15, "HSE06": -1.38, "DD-PBE0": -1.89, "HISS": -1.8, "HSE06, relaxed": -1.39}], "agreement": {"margin": 0.11, "all methods": {"on_each_member's_sign": {"agree": 3, "disagree": 0}, "on_each_pair's_order": {"agree": 3, "disagree": 0}}, "HSE06 against r²SCAN": {"on_each_member's_sign": {"agree": 3, "disagree": 0}, "on_each_pair's_order": {"agree": 3, "disagree": 0}, "mean_difference": -0.187, "mean_absolute_difference_as_percent_of_the_mean_size": 21.3, "mean_absolute_difference_in_changes_between_members_as_percent_of_their_mean_size": 17.0}, "DD-PBE0 against r²SCAN": {"on_each_member's_sign": {"agree": 3, "disagree": 0}, "on_each_pair's_order": {"agree": 3, "disagree": 0}, "mean_difference": -0.583, "mean_absolute_difference_as_percent_of_the_mean_size": 66.5, "mean_absolute_difference_in_changes_between_members_as_percent_of_their_mean_size": 56.6}, "HISS against r²SCAN": {"on_each_member's_sign": {"agree": 3, "disagree": 0}, "on_each_pair's_order": {"agree": 3, "disagree": 0}, "mean_difference": -0.597, "mean_absolute_difference_as_percent_of_the_mean_size": 68.1, "mean_absolute_difference_in_changes_between_members_as_percent_of_their_mean_size": 17.0}, "HSE06, relaxed against r²SCAN": {"on_each_member's_sign": {"agree": 3, "disagree": 0}, "on_each_pair's_order": {"agree": 3, "disagree": 0}, "mean_difference": -0.207, "mean_absolute_difference_as_percent_of_the_mean_size": 23.6, "mean_absolute_difference_in_changes_between_members_as_percent_of_their_mean_size": 13.2}}}, {"quantity": "the mean over sites of the level (0/−1) from the conduction edge, in eV", "methods_and_checks": ["Plane-wave PAW DFT in our DFT code, in periodic amorphous cells of about 72 metal atoms that a learned potential quenched and r²SCAN relaxed. r²SCAN found the structures, and the hybrids are single points there. DD-PBE0 has 1/ε∞ of exact exchange, and HISS is a double range-separated hybrid. Each site is an O that was chosen at random, apart from its cell's others. \"HSE06, relaxed\" is no single point, but has each structure converged again in HSE06. At each charge DFT relaxed starting structures about the site. Where a first round of those gave a form of the wanted sort, with an even number of electrons, a learned potential proposed more. The lowest form of that sort was taken, which needn't be the lowest in the cell. Where hops were searched, it then settled, step by step, into any lower minimum that it reaches with its charge kept, either over less than 0.2 eV or, if that minimum is no hop away, by a way no higher than its lowest hop. The film wasn't annealed about it. At −2 the added O is an oxide ion like the rest, and is taken to be the one that is left over when all O are matched to the perfect film's sites by the least movement. At 0 two O are bonded, as a peroxide. The first starts lay within about 3.5 Å of the chosen O, and were followed wherever they relaxed to. The charge −1, which has one hole within 4.2 Å of the added O, was searched from their forms. A single hole counts as trapped if two atoms have at least 0.45 of its spin in r²SCAN, by Hirshfeld's moments. r²SCAN tends to spread a hole, and to distort the film too little about it. It may find none where a hybrid would, and the hybrids' single points may bind one too weakly. That, or a missed form, would make the correlation energy U too low. So a hole was also relaxed in HSE06 directly, with the metals pushed back from one O near the defect, and the spin set there. It began from r²SCAN's lowest minimum, or from the form with no hole, and r²SCAN's starts may include its result. In \"HSE06, relaxed\", levels and comparisons between sites take the lower of the two forms, unless that hole went over 4.2 Å away. Where it's over 0.1 eV the lower, those comparisons leave out the other methods' values that involve this charge, as a film's means always do. They leave out those values in every method where HSE06's hole didn't stay at the defect, and r²SCAN's lies over 0.2 eV above one that spread or went elsewhere. A formation energy has the Fermi level at the same method's conduction edge, counts O from ½O₂ at rest, and has Kumagai and Oba's correction for a charge's images. A level (q/q′) is the Fermi level at which those charges' lowest forms tie. Unless they say otherwise, levels are counted from the same method's conduction edge in the perfect cell, with its atoms at rest, so a positive one is in the band. The valence edge is that cell's highest filled level, and a level under it means that the holes would rather be in the band. Two charges' forms may lie at different places, and what is calculated from both then includes the energy of that move. A site that has no such form, as one that traps nothing, has no value. Two sites that lead to one form count once. The methods share their sites, so they can agree on a difference that is only the sites' scatter. At 30 sites of ten such defects in three compositions, r²SCAN's search was repeated with up to twice the starts and other random shakes. Of their 55 forms, 51 kept their energy within 0.05 eV. The other four differed by 0.3 to 0.5 eV (20 to 35% of r²SCAN's mean gap), two each way, so a search can miss a lower form. In cells four times as large, relaxed again in r²SCAN at the lower cutoff and with no new search, 55 formation energies moved by 0.13 eV, and 39 levels by 0.12 (root mean squares; both about 9% of that gap). Those of charged added O, of two holes and of two trapped electrons moved by up to 0.5. At the same structures, 16 r²SCAN levels differed in VASP by 0.04 eV, and 47 formation energies by 0.08 (root mean squares; 3 and 6% of that gap). From each method's conduction edge, 27 two-electron levels of added O, and of N, F or Cl in an O's place, lay on average 0.60 eV higher in r²SCAN than in the RPA with G₀W₀'s edge, and 0.42 higher in HSE06 (20 and 14% of G₀W₀'s gap). DD-PBE0's and HISS's differed from the RPA's by 2 and 4% of it (root mean squares). No energy or level of this defect in an amorphous film was compared with a measurement, so those and their trends with composition are unchecked. We found no sound measured energy of a peroxide of In, Ga or Zn. In crystals, the enthalpies of making Li₂O₂, SrO₂ and BaO₂ from their metals' oxides and O₂ were compared with measured ones, at 298 K and with r²SCAN's harmonic modes. HSE06's were too high by 0.29 eV for each added O (a root mean square; 49% of their size), which misses our bar of 0.2 eV, DD-PBE0's by 49%, HISS's by 41% and r²SCAN's by 27%. HSE06's changes between metals were off by 17% of the measured changes, within our bar of 50%. HSE06's gap of amorphous InGaZnO₄ is 21% under measured ones, and DD-PBE0's and HISS's are 8 to 9% over."], "members": [{"member": "In:Ga:Zn = 1:0:2, cooled at 10 K/ps", "note": "Over 14 of 14 sites, with a standard error of about 0.10. Hops were searched at 14 sites, which lets a form settle lower.", "HSE06, relaxed": -0.35}, {"member": "In:Ga:Zn = 1:1:4, cooled at 10 K/ps", "note": "Over 12 of 12 sites, with a standard error of about 0.11. Hops were searched at 12 sites, which lets a form settle lower.", "HSE06, relaxed": -0.73}, {"member": "In:Ga:Zn = 0:1:2, cooled at 30 K/ps", "note": "Over 14 of 14 sites, with a standard error of about 0.11. Hops were searched at 14 sites, which lets a form settle lower.", "HSE06, relaxed": -1.07}]}, {"quantity": "the mean over sites of the level (−1/−2) from the conduction edge, in eV", "methods_and_checks": ["Plane-wave PAW DFT in our DFT code, in periodic amorphous cells of about 72 metal atoms that a learned potential quenched and r²SCAN relaxed. r²SCAN found the structures, and the hybrids are single points there. DD-PBE0 has 1/ε∞ of exact exchange, and HISS is a double range-separated hybrid. Each site is an O that was chosen at random, apart from its cell's others. \"HSE06, relaxed\" is no single point, but has each structure converged again in HSE06. At each charge DFT relaxed starting structures about the site. Where a first round of those gave a form of the wanted sort, with an even number of electrons, a learned potential proposed more. The lowest form of that sort was taken, which needn't be the lowest in the cell. Where hops were searched, it then settled, step by step, into any lower minimum that it reaches with its charge kept, either over less than 0.2 eV or, if that minimum is no hop away, by a way no higher than its lowest hop. The film wasn't annealed about it. At −2 the added O is an oxide ion like the rest, and is taken to be the one that is left over when all O are matched to the perfect film's sites by the least movement. At 0 two O are bonded, as a peroxide. The first starts lay within about 3.5 Å of the chosen O, and were followed wherever they relaxed to. The charge −1, which has one hole within 4.2 Å of the added O, was searched from their forms. A single hole counts as trapped if two atoms have at least 0.45 of its spin in r²SCAN, by Hirshfeld's moments. r²SCAN tends to spread a hole, and to distort the film too little about it. It may find none where a hybrid would, and the hybrids' single points may bind one too weakly. That, or a missed form, would make the correlation energy U too low. So a hole was also relaxed in HSE06 directly, with the metals pushed back from one O near the defect, and the spin set there. It began from r²SCAN's lowest minimum, or from the form with no hole, and r²SCAN's starts may include its result. In \"HSE06, relaxed\", levels and comparisons between sites take the lower of the two forms, unless that hole went over 4.2 Å away. Where it's over 0.1 eV the lower, those comparisons leave out the other methods' values that involve this charge, as a film's means always do. They leave out those values in every method where HSE06's hole didn't stay at the defect, and r²SCAN's lies over 0.2 eV above one that spread or went elsewhere. A formation energy has the Fermi level at the same method's conduction edge, counts O from ½O₂ at rest, and has Kumagai and Oba's correction for a charge's images. A level (q/q′) is the Fermi level at which those charges' lowest forms tie. Unless they say otherwise, levels are counted from the same method's conduction edge in the perfect cell, with its atoms at rest, so a positive one is in the band. The valence edge is that cell's highest filled level, and a level under it means that the holes would rather be in the band. Two charges' forms may lie at different places, and what is calculated from both then includes the energy of that move. A site that has no such form, as one that traps nothing, has no value. Two sites that lead to one form count once. The methods share their sites, so they can agree on a difference that is only the sites' scatter. At 30 sites of ten such defects in three compositions, r²SCAN's search was repeated with up to twice the starts and other random shakes. Of their 55 forms, 51 kept their energy within 0.05 eV. The other four differed by 0.3 to 0.5 eV (20 to 35% of r²SCAN's mean gap), two each way, so a search can miss a lower form. In cells four times as large, relaxed again in r²SCAN at the lower cutoff and with no new search, 55 formation energies moved by 0.13 eV, and 39 levels by 0.12 (root mean squares; both about 9% of that gap). Those of charged added O, of two holes and of two trapped electrons moved by up to 0.5. At the same structures, 16 r²SCAN levels differed in VASP by 0.04 eV, and 47 formation energies by 0.08 (root mean squares; 3 and 6% of that gap). From each method's conduction edge, 27 two-electron levels of added O, and of N, F or Cl in an O's place, lay on average 0.60 eV higher in r²SCAN than in the RPA with G₀W₀'s edge, and 0.42 higher in HSE06 (20 and 14% of G₀W₀'s gap). DD-PBE0's and HISS's differed from the RPA's by 2 and 4% of it (root mean squares). No energy or level of this defect in an amorphous film was compared with a measurement, so those and their trends with composition are unchecked. We found no sound measured energy of a peroxide of In, Ga or Zn. In crystals, the enthalpies of making Li₂O₂, SrO₂ and BaO₂ from their metals' oxides and O₂ were compared with measured ones, at 298 K and with r²SCAN's harmonic modes. HSE06's were too high by 0.29 eV for each added O (a root mean square; 49% of their size), which misses our bar of 0.2 eV, DD-PBE0's by 49%, HISS's by 41% and r²SCAN's by 27%. HSE06's changes between metals were off by 17% of the measured changes, within our bar of 50%. HSE06's gap of amorphous InGaZnO₄ is 21% under measured ones, and DD-PBE0's and HISS's are 8 to 9% over."], "members": [{"member": "In:Ga:Zn = 1:0:2, cooled at 10 K/ps", "note": "Over 13 of 14 sites, with a standard error of about 0.07. Hops were searched at 14 sites, which lets a form settle lower.", "HSE06, relaxed": -1.21}, {"member": "In:Ga:Zn = 1:1:4, cooled at 10 K/ps", "note": "Over 12 of 12 sites, with a standard error of about 0.08. Hops were searched at 12 sites, which lets a form settle lower.", "HSE06, relaxed": -1.41}, {"member": "In:Ga:Zn = 0:1:2, cooled at 30 K/ps", "note": "Over 14 of 14 sites, with a standard error of about 0.06. Hops were searched at 14 sites, which lets a form settle lower.", "HSE06, relaxed": -1.72}]}, {"quantity": "the mean over sites of the level (0/−2) over the valence edge, in eV", "methods_and_checks": ["Plane-wave PAW DFT in our DFT code, in periodic amorphous cells of about 72 metal atoms that a learned potential quenched and r²SCAN relaxed. r²SCAN found the structures, and the hybrids are single points there. DD-PBE0 has 1/ε∞ of exact exchange, and HISS is a double range-separated hybrid. Each site is an O that was chosen at random, apart from its cell's others. \"HSE06, relaxed\" is no single point, but has each structure converged again in HSE06. At each charge DFT relaxed starting structures about the site. Where a first round of those gave a form of the wanted sort, with an even number of electrons, a learned potential proposed more. The lowest form of that sort was taken, which needn't be the lowest in the cell. Where hops were searched, it then settled, step by step, into any lower minimum that it reaches with its charge kept, either over less than 0.2 eV or, if that minimum is no hop away, by a way no higher than its lowest hop. The film wasn't annealed about it. At −2 the added O is an oxide ion like the rest, and is taken to be the one that is left over when all O are matched to the perfect film's sites by the least movement. At 0 two O are bonded, as a peroxide. The first starts lay within about 3.5 Å of the chosen O, and were followed wherever they relaxed to. The charge −1, which has one hole within 4.2 Å of the added O, was searched from their forms. A single hole counts as trapped if two atoms have at least 0.45 of its spin in r²SCAN, by Hirshfeld's moments. r²SCAN tends to spread a hole, and to distort the film too little about it. It may find none where a hybrid would, and the hybrids' single points may bind one too weakly. That, or a missed form, would make the correlation energy U too low. So a hole was also relaxed in HSE06 directly, with the metals pushed back from one O near the defect, and the spin set there. It began from r²SCAN's lowest minimum, or from the form with no hole, and r²SCAN's starts may include its result. In \"HSE06, relaxed\", levels and comparisons between sites take the lower of the two forms, unless that hole went over 4.2 Å away. Where it's over 0.1 eV the lower, those comparisons leave out the other methods' values that involve this charge, as a film's means always do. They leave out those values in every method where HSE06's hole didn't stay at the defect, and r²SCAN's lies over 0.2 eV above one that spread or went elsewhere. A formation energy has the Fermi level at the same method's conduction edge, counts O from ½O₂ at rest, and has Kumagai and Oba's correction for a charge's images. A level (q/q′) is the Fermi level at which those charges' lowest forms tie. Unless they say otherwise, levels are counted from the same method's conduction edge in the perfect cell, with its atoms at rest, so a positive one is in the band. The valence edge is that cell's highest filled level, and a level under it means that the holes would rather be in the band. Two charges' forms may lie at different places, and what is calculated from both then includes the energy of that move. A site that has no such form, as one that traps nothing, has no value. Two sites that lead to one form count once. The methods share their sites, so they can agree on a difference that is only the sites' scatter. At 30 sites of ten such defects in three compositions, r²SCAN's search was repeated with up to twice the starts and other random shakes. Of their 55 forms, 51 kept their energy within 0.05 eV. The other four differed by 0.3 to 0.5 eV (20 to 35% of r²SCAN's mean gap), two each way, so a search can miss a lower form. In cells four times as large, relaxed again in r²SCAN at the lower cutoff and with no new search, 55 formation energies moved by 0.13 eV, and 39 levels by 0.12 (root mean squares; both about 9% of that gap). Those of charged added O, of two holes and of two trapped electrons moved by up to 0.5. At the same structures, 16 r²SCAN levels differed in VASP by 0.04 eV, and 47 formation energies by 0.08 (root mean squares; 3 and 6% of that gap). From each method's conduction edge, 27 two-electron levels of added O, and of N, F or Cl in an O's place, lay on average 0.60 eV higher in r²SCAN than in the RPA with G₀W₀'s edge, and 0.42 higher in HSE06 (20 and 14% of G₀W₀'s gap). DD-PBE0's and HISS's differed from the RPA's by 2 and 4% of it (root mean squares). No energy or level of this defect in an amorphous film was compared with a measurement, so those and their trends with composition are unchecked. We found no sound measured energy of a peroxide of In, Ga or Zn. In crystals, the enthalpies of making Li₂O₂, SrO₂ and BaO₂ from their metals' oxides and O₂ were compared with measured ones, at 298 K and with r²SCAN's harmonic modes. HSE06's were too high by 0.29 eV for each added O (a root mean square; 49% of their size), which misses our bar of 0.2 eV, DD-PBE0's by 49%, HISS's by 41% and r²SCAN's by 27%. HSE06's changes between metals were off by 17% of the measured changes, within our bar of 50%. HSE06's gap of amorphous InGaZnO₄ is 21% under measured ones, and DD-PBE0's and HISS's are 8 to 9% over."], "members": [{"member": "In:Ga:Zn = 1:0:2, cooled at 10 K/ps", "note": "Over 14 of 14 sites, with a standard error of about 0.06. Hops were searched at 14 sites, which lets a form settle lower.", "r²SCAN": 0.34, "HSE06": 1.3, "DD-PBE0": 1.68, "HISS": 1.78, "HSE06, relaxed": 1.33}, {"member": "In:Ga:Zn = 1:1:4, cooled at 10 K/ps", "note": "Over 12 of 12 sites, with a standard error of about 0.07. Hops were searched at 12 sites, which lets a form settle lower.", "r²SCAN": 0.35, "HSE06": 1.33, "DD-PBE0": 1.85, "HISS": 1.83, "HSE06, relaxed": 1.35}, {"member": "In:Ga:Zn = 0:1:2, cooled at 30 K/ps", "note": "Over 14 of 14 sites, with a standard error of about 0.07. Hops were searched at 14 sites, which lets a form settle lower.", "r²SCAN": 0.38, "HSE06": 1.36, "DD-PBE0": 2.07, "HISS": 1.85, "HSE06, relaxed": 1.39}], "agreement": {"margin": 0.11, "all methods": {"on_each_member's_sign": {"agree": 3, "disagree": 0}, "on_each_pair's_order": {"agree": 0, "disagree": 0, "too_close_to_tell": 3}}, "HSE06 against r²SCAN": {"on_each_member's_sign": {"agree": 3, "disagree": 0}, "on_each_pair's_order": {"agree": 0, "disagree": 0, "too_close_to_tell": 3}, "mean_difference": 0.973, "mean_absolute_difference_as_percent_of_the_mean_size": 272.9, "mean_absolute_difference_in_changes_between_members_as_percent_of_their_mean_size": null}, "DD-PBE0 against r²SCAN": {"on_each_member's_sign": {"agree": 3, "disagree": 0}, "on_each_pair's_order": {"agree": 0, "disagree": 0, "too_close_to_tell": 3}, "mean_difference": 1.51, "mean_absolute_difference_as_percent_of_the_mean_size": 423.4, "mean_absolute_difference_in_changes_between_members_as_percent_of_their_mean_size": null}, "HISS against r²SCAN": {"on_each_member's_sign": {"agree": 3, "disagree": 0}, "on_each_pair's_order": {"agree": 0, "disagree": 0, "too_close_to_tell": 3}, "mean_difference": 1.46, "mean_absolute_difference_as_percent_of_the_mean_size": 410.3, "mean_absolute_difference_in_changes_between_members_as_percent_of_their_mean_size": null}, "HSE06, relaxed against r²SCAN": {"on_each_member's_sign": {"agree": 3, "disagree": 0}, "on_each_pair's_order": {"agree": 0, "disagree": 0, "too_close_to_tell": 3}, "mean_difference": 1.0, "mean_absolute_difference_as_percent_of_the_mean_size": 280.4, "mean_absolute_difference_in_changes_between_members_as_percent_of_their_mean_size": null}}}, {"quantity": "the mean over sites of the level (0/−1) over the valence edge, in eV", "methods_and_checks": ["Plane-wave PAW DFT in our DFT code, in periodic amorphous cells of about 72 metal atoms that a learned potential quenched and r²SCAN relaxed. r²SCAN found the structures, and the hybrids are single points there. DD-PBE0 has 1/ε∞ of exact exchange, and HISS is a double range-separated hybrid. Each site is an O that was chosen at random, apart from its cell's others. \"HSE06, relaxed\" is no single point, but has each structure converged again in HSE06. At each charge DFT relaxed starting structures about the site. Where a first round of those gave a form of the wanted sort, with an even number of electrons, a learned potential proposed more. The lowest form of that sort was taken, which needn't be the lowest in the cell. Where hops were searched, it then settled, step by step, into any lower minimum that it reaches with its charge kept, either over less than 0.2 eV or, if that minimum is no hop away, by a way no higher than its lowest hop. The film wasn't annealed about it. At −2 the added O is an oxide ion like the rest, and is taken to be the one that is left over when all O are matched to the perfect film's sites by the least movement. At 0 two O are bonded, as a peroxide. The first starts lay within about 3.5 Å of the chosen O, and were followed wherever they relaxed to. The charge −1, which has one hole within 4.2 Å of the added O, was searched from their forms. A single hole counts as trapped if two atoms have at least 0.45 of its spin in r²SCAN, by Hirshfeld's moments. r²SCAN tends to spread a hole, and to distort the film too little about it. It may find none where a hybrid would, and the hybrids' single points may bind one too weakly. That, or a missed form, would make the correlation energy U too low. So a hole was also relaxed in HSE06 directly, with the metals pushed back from one O near the defect, and the spin set there. It began from r²SCAN's lowest minimum, or from the form with no hole, and r²SCAN's starts may include its result. In \"HSE06, relaxed\", levels and comparisons between sites take the lower of the two forms, unless that hole went over 4.2 Å away. Where it's over 0.1 eV the lower, those comparisons leave out the other methods' values that involve this charge, as a film's means always do. They leave out those values in every method where HSE06's hole didn't stay at the defect, and r²SCAN's lies over 0.2 eV above one that spread or went elsewhere. A formation energy has the Fermi level at the same method's conduction edge, counts O from ½O₂ at rest, and has Kumagai and Oba's correction for a charge's images. A level (q/q′) is the Fermi level at which those charges' lowest forms tie. Unless they say otherwise, levels are counted from the same method's conduction edge in the perfect cell, with its atoms at rest, so a positive one is in the band. The valence edge is that cell's highest filled level, and a level under it means that the holes would rather be in the band. Two charges' forms may lie at different places, and what is calculated from both then includes the energy of that move. A site that has no such form, as one that traps nothing, has no value. Two sites that lead to one form count once. The methods share their sites, so they can agree on a difference that is only the sites' scatter. At 30 sites of ten such defects in three compositions, r²SCAN's search was repeated with up to twice the starts and other random shakes. Of their 55 forms, 51 kept their energy within 0.05 eV. The other four differed by 0.3 to 0.5 eV (20 to 35% of r²SCAN's mean gap), two each way, so a search can miss a lower form. In cells four times as large, relaxed again in r²SCAN at the lower cutoff and with no new search, 55 formation energies moved by 0.13 eV, and 39 levels by 0.12 (root mean squares; both about 9% of that gap). Those of charged added O, of two holes and of two trapped electrons moved by up to 0.5. At the same structures, 16 r²SCAN levels differed in VASP by 0.04 eV, and 47 formation energies by 0.08 (root mean squares; 3 and 6% of that gap). From each method's conduction edge, 27 two-electron levels of added O, and of N, F or Cl in an O's place, lay on average 0.60 eV higher in r²SCAN than in the RPA with G₀W₀'s edge, and 0.42 higher in HSE06 (20 and 14% of G₀W₀'s gap). DD-PBE0's and HISS's differed from the RPA's by 2 and 4% of it (root mean squares). No energy or level of this defect in an amorphous film was compared with a measurement, so those and their trends with composition are unchecked. We found no sound measured energy of a peroxide of In, Ga or Zn. In crystals, the enthalpies of making Li₂O₂, SrO₂ and BaO₂ from their metals' oxides and O₂ were compared with measured ones, at 298 K and with r²SCAN's harmonic modes. HSE06's were too high by 0.29 eV for each added O (a root mean square; 49% of their size), which misses our bar of 0.2 eV, DD-PBE0's by 49%, HISS's by 41% and r²SCAN's by 27%. HSE06's changes between metals were off by 17% of the measured changes, within our bar of 50%. HSE06's gap of amorphous InGaZnO₄ is 21% under measured ones, and DD-PBE0's and HISS's are 8 to 9% over."], "members": [{"member": "In:Ga:Zn = 1:0:2, cooled at 10 K/ps", "note": "Over 14 of 14 sites, with a standard error of about 0.10. Hops were searched at 14 sites, which lets a form settle lower.", "HSE06, relaxed": 1.77}, {"member": "In:Ga:Zn = 1:1:4, cooled at 10 K/ps", "note": "Over 12 of 12 sites, with a standard error of about 0.10. Hops were searched at 12 sites, which lets a form settle lower.", "HSE06, relaxed": 1.69}, {"member": "In:Ga:Zn = 0:1:2, cooled at 30 K/ps", "note": "Over 14 of 14 sites, with a standard error of about 0.12. Hops were searched at 14 sites, which lets a form settle lower.", "HSE06, relaxed": 1.71}]}, {"quantity": "the mean over sites of the level (−1/−2) over the valence edge, in eV", "methods_and_checks": ["Plane-wave PAW DFT in our DFT code, in periodic amorphous cells of about 72 metal atoms that a learned potential quenched and r²SCAN relaxed. r²SCAN found the structures, and the hybrids are single points there. DD-PBE0 has 1/ε∞ of exact exchange, and HISS is a double range-separated hybrid. Each site is an O that was chosen at random, apart from its cell's others. \"HSE06, relaxed\" is no single point, but has each structure converged again in HSE06. At each charge DFT relaxed starting structures about the site. Where a first round of those gave a form of the wanted sort, with an even number of electrons, a learned potential proposed more. The lowest form of that sort was taken, which needn't be the lowest in the cell. Where hops were searched, it then settled, step by step, into any lower minimum that it reaches with its charge kept, either over less than 0.2 eV or, if that minimum is no hop away, by a way no higher than its lowest hop. The film wasn't annealed about it. At −2 the added O is an oxide ion like the rest, and is taken to be the one that is left over when all O are matched to the perfect film's sites by the least movement. At 0 two O are bonded, as a peroxide. The first starts lay within about 3.5 Å of the chosen O, and were followed wherever they relaxed to. The charge −1, which has one hole within 4.2 Å of the added O, was searched from their forms. A single hole counts as trapped if two atoms have at least 0.45 of its spin in r²SCAN, by Hirshfeld's moments. r²SCAN tends to spread a hole, and to distort the film too little about it. It may find none where a hybrid would, and the hybrids' single points may bind one too weakly. That, or a missed form, would make the correlation energy U too low. So a hole was also relaxed in HSE06 directly, with the metals pushed back from one O near the defect, and the spin set there. It began from r²SCAN's lowest minimum, or from the form with no hole, and r²SCAN's starts may include its result. In \"HSE06, relaxed\", levels and comparisons between sites take the lower of the two forms, unless that hole went over 4.2 Å away. Where it's over 0.1 eV the lower, those comparisons leave out the other methods' values that involve this charge, as a film's means always do. They leave out those values in every method where HSE06's hole didn't stay at the defect, and r²SCAN's lies over 0.2 eV above one that spread or went elsewhere. A formation energy has the Fermi level at the same method's conduction edge, counts O from ½O₂ at rest, and has Kumagai and Oba's correction for a charge's images. A level (q/q′) is the Fermi level at which those charges' lowest forms tie. Unless they say otherwise, levels are counted from the same method's conduction edge in the perfect cell, with its atoms at rest, so a positive one is in the band. The valence edge is that cell's highest filled level, and a level under it means that the holes would rather be in the band. Two charges' forms may lie at different places, and what is calculated from both then includes the energy of that move. A site that has no such form, as one that traps nothing, has no value. Two sites that lead to one form count once. The methods share their sites, so they can agree on a difference that is only the sites' scatter. At 30 sites of ten such defects in three compositions, r²SCAN's search was repeated with up to twice the starts and other random shakes. Of their 55 forms, 51 kept their energy within 0.05 eV. The other four differed by 0.3 to 0.5 eV (20 to 35% of r²SCAN's mean gap), two each way, so a search can miss a lower form. In cells four times as large, relaxed again in r²SCAN at the lower cutoff and with no new search, 55 formation energies moved by 0.13 eV, and 39 levels by 0.12 (root mean squares; both about 9% of that gap). Those of charged added O, of two holes and of two trapped electrons moved by up to 0.5. At the same structures, 16 r²SCAN levels differed in VASP by 0.04 eV, and 47 formation energies by 0.08 (root mean squares; 3 and 6% of that gap). From each method's conduction edge, 27 two-electron levels of added O, and of N, F or Cl in an O's place, lay on average 0.60 eV higher in r²SCAN than in the RPA with G₀W₀'s edge, and 0.42 higher in HSE06 (20 and 14% of G₀W₀'s gap). DD-PBE0's and HISS's differed from the RPA's by 2 and 4% of it (root mean squares). No energy or level of this defect in an amorphous film was compared with a measurement, so those and their trends with composition are unchecked. We found no sound measured energy of a peroxide of In, Ga or Zn. In crystals, the enthalpies of making Li₂O₂, SrO₂ and BaO₂ from their metals' oxides and O₂ were compared with measured ones, at 298 K and with r²SCAN's harmonic modes. HSE06's were too high by 0.29 eV for each added O (a root mean square; 49% of their size), which misses our bar of 0.2 eV, DD-PBE0's by 49%, HISS's by 41% and r²SCAN's by 27%. HSE06's changes between metals were off by 17% of the measured changes, within our bar of 50%. HSE06's gap of amorphous InGaZnO₄ is 21% under measured ones, and DD-PBE0's and HISS's are 8 to 9% over."], "members": [{"member": "In:Ga:Zn = 1:0:2, cooled at 10 K/ps", "note": "Over 13 of 14 sites, with a standard error of about 0.06. Hops were searched at 14 sites, which lets a form settle lower.", "HSE06, relaxed": 0.9}, {"member": "In:Ga:Zn = 1:1:4, cooled at 10 K/ps", "note": "Over 12 of 12 sites, with a standard error of about 0.08. Hops were searched at 12 sites, which lets a form settle lower.", "HSE06, relaxed": 1.01}, {"member": "In:Ga:Zn = 0:1:2, cooled at 30 K/ps", "note": "Over 14 of 14 sites, with a standard error of about 0.06. Hops were searched at 14 sites, which lets a form settle lower.", "HSE06, relaxed": 1.06}]}, {"quantity": "the mean over sites of the correlation energy U, which is the second electron's level less the first's, in eV", "methods_and_checks": ["Plane-wave PAW DFT in our DFT code, in periodic amorphous cells of about 72 metal atoms that a learned potential quenched and r²SCAN relaxed. r²SCAN found the structures, and the hybrids are single points there. DD-PBE0 has 1/ε∞ of exact exchange, and HISS is a double range-separated hybrid. Each site is an O that was chosen at random, apart from its cell's others. \"HSE06, relaxed\" is no single point, but has each structure converged again in HSE06. At each charge DFT relaxed starting structures about the site. Where a first round of those gave a form of the wanted sort, with an even number of electrons, a learned potential proposed more. The lowest form of that sort was taken, which needn't be the lowest in the cell. Where hops were searched, it then settled, step by step, into any lower minimum that it reaches with its charge kept, either over less than 0.2 eV or, if that minimum is no hop away, by a way no higher than its lowest hop. The film wasn't annealed about it. At −2 the added O is an oxide ion like the rest, and is taken to be the one that is left over when all O are matched to the perfect film's sites by the least movement. At 0 two O are bonded, as a peroxide. The first starts lay within about 3.5 Å of the chosen O, and were followed wherever they relaxed to. The charge −1, which has one hole within 4.2 Å of the added O, was searched from their forms. A single hole counts as trapped if two atoms have at least 0.45 of its spin in r²SCAN, by Hirshfeld's moments. r²SCAN tends to spread a hole, and to distort the film too little about it. It may find none where a hybrid would, and the hybrids' single points may bind one too weakly. That, or a missed form, would make the correlation energy U too low. So a hole was also relaxed in HSE06 directly, with the metals pushed back from one O near the defect, and the spin set there. It began from r²SCAN's lowest minimum, or from the form with no hole, and r²SCAN's starts may include its result. In \"HSE06, relaxed\", levels and comparisons between sites take the lower of the two forms, unless that hole went over 4.2 Å away. Where it's over 0.1 eV the lower, those comparisons leave out the other methods' values that involve this charge, as a film's means always do. They leave out those values in every method where HSE06's hole didn't stay at the defect, and r²SCAN's lies over 0.2 eV above one that spread or went elsewhere. A formation energy has the Fermi level at the same method's conduction edge, counts O from ½O₂ at rest, and has Kumagai and Oba's correction for a charge's images. A level (q/q′) is the Fermi level at which those charges' lowest forms tie. Unless they say otherwise, levels are counted from the same method's conduction edge in the perfect cell, with its atoms at rest, so a positive one is in the band. The valence edge is that cell's highest filled level, and a level under it means that the holes would rather be in the band. Two charges' forms may lie at different places, and what is calculated from both then includes the energy of that move. A site that has no such form, as one that traps nothing, has no value. Two sites that lead to one form count once. The methods share their sites, so they can agree on a difference that is only the sites' scatter. At 30 sites of ten such defects in three compositions, r²SCAN's search was repeated with up to twice the starts and other random shakes. Of their 55 forms, 51 kept their energy within 0.05 eV. The other four differed by 0.3 to 0.5 eV (20 to 35% of r²SCAN's mean gap), two each way, so a search can miss a lower form. In cells four times as large, relaxed again in r²SCAN at the lower cutoff and with no new search, 55 formation energies moved by 0.13 eV, and 39 levels by 0.12 (root mean squares; both about 9% of that gap). Those of charged added O, of two holes and of two trapped electrons moved by up to 0.5. At the same structures, 16 r²SCAN levels differed in VASP by 0.04 eV, and 47 formation energies by 0.08 (root mean squares; 3 and 6% of that gap). From each method's conduction edge, 27 two-electron levels of added O, and of N, F or Cl in an O's place, lay on average 0.60 eV higher in r²SCAN than in the RPA with G₀W₀'s edge, and 0.42 higher in HSE06 (20 and 14% of G₀W₀'s gap). DD-PBE0's and HISS's differed from the RPA's by 2 and 4% of it (root mean squares). No energy or level of this defect in an amorphous film was compared with a measurement, so those and their trends with composition are unchecked. We found no sound measured energy of a peroxide of In, Ga or Zn. In crystals, the enthalpies of making Li₂O₂, SrO₂ and BaO₂ from their metals' oxides and O₂ were compared with measured ones, at 298 K and with r²SCAN's harmonic modes. HSE06's were too high by 0.29 eV for each added O (a root mean square; 49% of their size), which misses our bar of 0.2 eV, DD-PBE0's by 49%, HISS's by 41% and r²SCAN's by 27%. HSE06's changes between metals were off by 17% of the measured changes, within our bar of 50%. HSE06's gap of amorphous InGaZnO₄ is 21% under measured ones, and DD-PBE0's and HISS's are 8 to 9% over."], "members": [{"member": "In:Ga:Zn = 1:0:2, cooled at 10 K/ps", "note": "Over 14 of 14 sites, with a standard error of about 0.11. Hops were searched at 14 sites, which lets a form settle lower.", "HSE06, relaxed": -0.87}, {"member": "In:Ga:Zn = 1:1:4, cooled at 10 K/ps", "note": "Over 12 of 12 sites, with a standard error of about 0.12. Hops were searched at 12 sites, which lets a form settle lower.", "HSE06, relaxed": -0.67}, {"member": "In:Ga:Zn = 0:1:2, cooled at 30 K/ps", "note": "Over 14 of 14 sites, with a standard error of about 0.12. Hops were searched at 14 sites, which lets a form settle lower.", "HSE06, relaxed": -0.65}]}, {"quantity": "the mean over sites of the formation energy at charge 0, in eV", "methods_and_checks": ["Plane-wave PAW DFT in our DFT code, in periodic amorphous cells of about 72 metal atoms that a learned potential quenched and r²SCAN relaxed. r²SCAN found the structures, and the hybrids are single points there. DD-PBE0 has 1/ε∞ of exact exchange, and HISS is a double range-separated hybrid. Each site is an O that was chosen at random, apart from its cell's others. \"HSE06, relaxed\" is no single point, but has each structure converged again in HSE06. At each charge DFT relaxed starting structures about the site. Where a first round of those gave a form of the wanted sort, with an even number of electrons, a learned potential proposed more. The lowest form of that sort was taken, which needn't be the lowest in the cell. Where hops were searched, it then settled, step by step, into any lower minimum that it reaches with its charge kept, either over less than 0.2 eV or, if that minimum is no hop away, by a way no higher than its lowest hop. The film wasn't annealed about it. At −2 the added O is an oxide ion like the rest, and is taken to be the one that is left over when all O are matched to the perfect film's sites by the least movement. At 0 two O are bonded, as a peroxide. The first starts lay within about 3.5 Å of the chosen O, and were followed wherever they relaxed to. The charge −1, which has one hole within 4.2 Å of the added O, was searched from their forms. A single hole counts as trapped if two atoms have at least 0.45 of its spin in r²SCAN, by Hirshfeld's moments. r²SCAN tends to spread a hole, and to distort the film too little about it. It may find none where a hybrid would, and the hybrids' single points may bind one too weakly. That, or a missed form, would make the correlation energy U too low. So a hole was also relaxed in HSE06 directly, with the metals pushed back from one O near the defect, and the spin set there. It began from r²SCAN's lowest minimum, or from the form with no hole, and r²SCAN's starts may include its result. In \"HSE06, relaxed\", levels and comparisons between sites take the lower of the two forms, unless that hole went over 4.2 Å away. Where it's over 0.1 eV the lower, those comparisons leave out the other methods' values that involve this charge, as a film's means always do. They leave out those values in every method where HSE06's hole didn't stay at the defect, and r²SCAN's lies over 0.2 eV above one that spread or went elsewhere. A formation energy has the Fermi level at the same method's conduction edge, counts O from ½O₂ at rest, and has Kumagai and Oba's correction for a charge's images. A level (q/q′) is the Fermi level at which those charges' lowest forms tie. Unless they say otherwise, levels are counted from the same method's conduction edge in the perfect cell, with its atoms at rest, so a positive one is in the band. The valence edge is that cell's highest filled level, and a level under it means that the holes would rather be in the band. Two charges' forms may lie at different places, and what is calculated from both then includes the energy of that move. A site that has no such form, as one that traps nothing, has no value. Two sites that lead to one form count once. The methods share their sites, so they can agree on a difference that is only the sites' scatter. At 30 sites of ten such defects in three compositions, r²SCAN's search was repeated with up to twice the starts and other random shakes. Of their 55 forms, 51 kept their energy within 0.05 eV. The other four differed by 0.3 to 0.5 eV (20 to 35% of r²SCAN's mean gap), two each way, so a search can miss a lower form. In cells four times as large, relaxed again in r²SCAN at the lower cutoff and with no new search, 55 formation energies moved by 0.13 eV, and 39 levels by 0.12 (root mean squares; both about 9% of that gap). Those of charged added O, of two holes and of two trapped electrons moved by up to 0.5. At the same structures, 16 r²SCAN levels differed in VASP by 0.04 eV, and 47 formation energies by 0.08 (root mean squares; 3 and 6% of that gap). From each method's conduction edge, 27 two-electron levels of added O, and of N, F or Cl in an O's place, lay on average 0.60 eV higher in r²SCAN than in the RPA with G₀W₀'s edge, and 0.42 higher in HSE06 (20 and 14% of G₀W₀'s gap). DD-PBE0's and HISS's differed from the RPA's by 2 and 4% of it (root mean squares). No energy or level of this defect in an amorphous film was compared with a measurement, so those and their trends with composition are unchecked. We found no sound measured energy of a peroxide of In, Ga or Zn. In crystals, the enthalpies of making Li₂O₂, SrO₂ and BaO₂ from their metals' oxides and O₂ were compared with measured ones, at 298 K and with r²SCAN's harmonic modes. HSE06's were too high by 0.29 eV for each added O (a root mean square; 49% of their size), which misses our bar of 0.2 eV, DD-PBE0's by 49%, HISS's by 41% and r²SCAN's by 27%. HSE06's changes between metals were off by 17% of the measured changes, within our bar of 50%. HSE06's gap of amorphous InGaZnO₄ is 21% under measured ones, and DD-PBE0's and HISS's are 8 to 9% over."], "members": [{"member": "In:Ga:Zn = 1:0:2, cooled at 10 K/ps", "note": "Over 14 of 14 sites, with a standard error of about 0.06. Hops were searched at 14 sites, which lets a form settle lower.", "r²SCAN": 0.62, "HSE06": 0.79, "DD-PBE0": 0.78, "HISS": 0.67, "HSE06, relaxed": 0.78}, {"member": "In:Ga:Zn = 1:1:4, cooled at 10 K/ps", "note": "Over 12 of 12 sites, with a standard error of about 0.07. Hops were searched at 12 sites, which lets a form settle lower.", "r²SCAN": 0.74, "HSE06": 0.93, "DD-PBE0": 0.91, "HISS": 0.83, "HSE06, relaxed": 0.92}, {"member": "In:Ga:Zn = 0:1:2, cooled at 30 K/ps", "note": "Over 14 of 14 sites, with a standard error of about 0.07. Hops were searched at 14 sites, which lets a form settle lower.", "r²SCAN": 0.61, "HSE06": 0.77, "DD-PBE0": 0.76, "HISS": 0.71, "HSE06, relaxed": 0.76}], "agreement": {"margin": 0.1, "all methods": {"on_each_member's_sign": {"agree": 3, "disagree": 0}, "on_each_pair's_order": {"agree": 2, "disagree": 0, "too_close_to_tell": 1}}, "HSE06 against r²SCAN": {"on_each_member's_sign": {"agree": 3, "disagree": 0}, "on_each_pair's_order": {"agree": 2, "disagree": 0, "too_close_to_tell": 1}, "mean_difference": 0.173, "mean_absolute_difference_as_percent_of_the_mean_size": 26.4, "mean_absolute_difference_in_changes_between_members_as_percent_of_their_mean_size": null}, "DD-PBE0 against r²SCAN": {"on_each_member's_sign": {"agree": 3, "disagree": 0}, "on_each_pair's_order": {"agree": 2, "disagree": 0, "too_close_to_tell": 1}, "mean_difference": 0.16, "mean_absolute_difference_as_percent_of_the_mean_size": 24.4, "mean_absolute_difference_in_changes_between_members_as_percent_of_their_mean_size": null}, "HISS against r²SCAN": {"on_each_member's_sign": {"agree": 3, "disagree": 0}, "on_each_pair's_order": {"agree": 2, "disagree": 0, "too_close_to_tell": 1}, "mean_difference": 0.08, "mean_absolute_difference_as_percent_of_the_mean_size": 12.2, "mean_absolute_difference_in_changes_between_members_as_percent_of_their_mean_size": null}, "HSE06, relaxed against r²SCAN": {"on_each_member's_sign": {"agree": 3, "disagree": 0}, "on_each_pair's_order": {"agree": 2, "disagree": 0, "too_close_to_tell": 1}, "mean_difference": 0.163, "mean_absolute_difference_as_percent_of_the_mean_size": 24.9, "mean_absolute_difference_in_changes_between_members_as_percent_of_their_mean_size": null}}}, {"quantity": "the mean over sites of the formation energy at charge −1, in eV", "methods_and_checks": ["Plane-wave PAW DFT in our DFT code, in periodic amorphous cells of about 72 metal atoms that a learned potential quenched and r²SCAN relaxed. r²SCAN found the structures, and the hybrids are single points there. DD-PBE0 has 1/ε∞ of exact exchange, and HISS is a double range-separated hybrid. Each site is an O that was chosen at random, apart from its cell's others. \"HSE06, relaxed\" is no single point, but has each structure converged again in HSE06. At each charge DFT relaxed starting structures about the site. Where a first round of those gave a form of the wanted sort, with an even number of electrons, a learned potential proposed more. The lowest form of that sort was taken, which needn't be the lowest in the cell. Where hops were searched, it then settled, step by step, into any lower minimum that it reaches with its charge kept, either over less than 0.2 eV or, if that minimum is no hop away, by a way no higher than its lowest hop. The film wasn't annealed about it. At −2 the added O is an oxide ion like the rest, and is taken to be the one that is left over when all O are matched to the perfect film's sites by the least movement. At 0 two O are bonded, as a peroxide. The first starts lay within about 3.5 Å of the chosen O, and were followed wherever they relaxed to. The charge −1, which has one hole within 4.2 Å of the added O, was searched from their forms. A single hole counts as trapped if two atoms have at least 0.45 of its spin in r²SCAN, by Hirshfeld's moments. r²SCAN tends to spread a hole, and to distort the film too little about it. It may find none where a hybrid would, and the hybrids' single points may bind one too weakly. That, or a missed form, would make the correlation energy U too low. So a hole was also relaxed in HSE06 directly, with the metals pushed back from one O near the defect, and the spin set there. It began from r²SCAN's lowest minimum, or from the form with no hole, and r²SCAN's starts may include its result. In \"HSE06, relaxed\", levels and comparisons between sites take the lower of the two forms, unless that hole went over 4.2 Å away. Where it's over 0.1 eV the lower, those comparisons leave out the other methods' values that involve this charge, as a film's means always do. They leave out those values in every method where HSE06's hole didn't stay at the defect, and r²SCAN's lies over 0.2 eV above one that spread or went elsewhere. A formation energy has the Fermi level at the same method's conduction edge, counts O from ½O₂ at rest, and has Kumagai and Oba's correction for a charge's images. A level (q/q′) is the Fermi level at which those charges' lowest forms tie. Unless they say otherwise, levels are counted from the same method's conduction edge in the perfect cell, with its atoms at rest, so a positive one is in the band. The valence edge is that cell's highest filled level, and a level under it means that the holes would rather be in the band. Two charges' forms may lie at different places, and what is calculated from both then includes the energy of that move. A site that has no such form, as one that traps nothing, has no value. Two sites that lead to one form count once. The methods share their sites, so they can agree on a difference that is only the sites' scatter. At 30 sites of ten such defects in three compositions, r²SCAN's search was repeated with up to twice the starts and other random shakes. Of their 55 forms, 51 kept their energy within 0.05 eV. The other four differed by 0.3 to 0.5 eV (20 to 35% of r²SCAN's mean gap), two each way, so a search can miss a lower form. In cells four times as large, relaxed again in r²SCAN at the lower cutoff and with no new search, 55 formation energies moved by 0.13 eV, and 39 levels by 0.12 (root mean squares; both about 9% of that gap). Those of charged added O, of two holes and of two trapped electrons moved by up to 0.5. At the same structures, 16 r²SCAN levels differed in VASP by 0.04 eV, and 47 formation energies by 0.08 (root mean squares; 3 and 6% of that gap). From each method's conduction edge, 27 two-electron levels of added O, and of N, F or Cl in an O's place, lay on average 0.60 eV higher in r²SCAN than in the RPA with G₀W₀'s edge, and 0.42 higher in HSE06 (20 and 14% of G₀W₀'s gap). DD-PBE0's and HISS's differed from the RPA's by 2 and 4% of it (root mean squares). No energy or level of this defect in an amorphous film was compared with a measurement, so those and their trends with composition are unchecked. We found no sound measured energy of a peroxide of In, Ga or Zn. In crystals, the enthalpies of making Li₂O₂, SrO₂ and BaO₂ from their metals' oxides and O₂ were compared with measured ones, at 298 K and with r²SCAN's harmonic modes. HSE06's were too high by 0.29 eV for each added O (a root mean square; 49% of their size), which misses our bar of 0.2 eV, DD-PBE0's by 49%, HISS's by 41% and r²SCAN's by 27%. HSE06's changes between metals were off by 17% of the measured changes, within our bar of 50%. HSE06's gap of amorphous InGaZnO₄ is 21% under measured ones, and DD-PBE0's and HISS's are 8 to 9% over."], "members": [{"member": "In:Ga:Zn = 1:0:2, cooled at 10 K/ps", "note": "Over 13 of 14 sites, with a standard error of about 0.08. Hops were searched at 14 sites, which lets a form settle lower.", "HSE06, relaxed": 0.45}, {"member": "In:Ga:Zn = 1:1:4, cooled at 10 K/ps", "note": "Over 11 of 12 sites, with a standard error of about 0.08. Hops were searched at 12 sites, which lets a form settle lower.", "HSE06, relaxed": 0.17}, {"member": "In:Ga:Zn = 0:1:2, cooled at 30 K/ps", "note": "Over 13 of 14 sites, with a standard error of about 0.09. Hops were searched at 14 sites, which lets a form settle lower.", "HSE06, relaxed": -0.28}]}, {"quantity": "the mean over sites of the formation energy at charge −2, in eV", "methods_and_checks": ["Plane-wave PAW DFT in our DFT code, in periodic amorphous cells of about 72 metal atoms that a learned potential quenched and r²SCAN relaxed. r²SCAN found the structures, and the hybrids are single points there. DD-PBE0 has 1/ε∞ of exact exchange, and HISS is a double range-separated hybrid. Each site is an O that was chosen at random, apart from its cell's others. \"HSE06, relaxed\" is no single point, but has each structure converged again in HSE06. At each charge DFT relaxed starting structures about the site. Where a first round of those gave a form of the wanted sort, with an even number of electrons, a learned potential proposed more. The lowest form of that sort was taken, which needn't be the lowest in the cell. Where hops were searched, it then settled, step by step, into any lower minimum that it reaches with its charge kept, either over less than 0.2 eV or, if that minimum is no hop away, by a way no higher than its lowest hop. The film wasn't annealed about it. At −2 the added O is an oxide ion like the rest, and is taken to be the one that is left over when all O are matched to the perfect film's sites by the least movement. At 0 two O are bonded, as a peroxide. The first starts lay within about 3.5 Å of the chosen O, and were followed wherever they relaxed to. The charge −1, which has one hole within 4.2 Å of the added O, was searched from their forms. A single hole counts as trapped if two atoms have at least 0.45 of its spin in r²SCAN, by Hirshfeld's moments. r²SCAN tends to spread a hole, and to distort the film too little about it. It may find none where a hybrid would, and the hybrids' single points may bind one too weakly. That, or a missed form, would make the correlation energy U too low. So a hole was also relaxed in HSE06 directly, with the metals pushed back from one O near the defect, and the spin set there. It began from r²SCAN's lowest minimum, or from the form with no hole, and r²SCAN's starts may include its result. In \"HSE06, relaxed\", levels and comparisons between sites take the lower of the two forms, unless that hole went over 4.2 Å away. Where it's over 0.1 eV the lower, those comparisons leave out the other methods' values that involve this charge, as a film's means always do. They leave out those values in every method where HSE06's hole didn't stay at the defect, and r²SCAN's lies over 0.2 eV above one that spread or went elsewhere. A formation energy has the Fermi level at the same method's conduction edge, counts O from ½O₂ at rest, and has Kumagai and Oba's correction for a charge's images. A level (q/q′) is the Fermi level at which those charges' lowest forms tie. Unless they say otherwise, levels are counted from the same method's conduction edge in the perfect cell, with its atoms at rest, so a positive one is in the band. The valence edge is that cell's highest filled level, and a level under it means that the holes would rather be in the band. Two charges' forms may lie at different places, and what is calculated from both then includes the energy of that move. A site that has no such form, as one that traps nothing, has no value. Two sites that lead to one form count once. The methods share their sites, so they can agree on a difference that is only the sites' scatter. At 30 sites of ten such defects in three compositions, r²SCAN's search was repeated with up to twice the starts and other random shakes. Of their 55 forms, 51 kept their energy within 0.05 eV. The other four differed by 0.3 to 0.5 eV (20 to 35% of r²SCAN's mean gap), two each way, so a search can miss a lower form. In cells four times as large, relaxed again in r²SCAN at the lower cutoff and with no new search, 55 formation energies moved by 0.13 eV, and 39 levels by 0.12 (root mean squares; both about 9% of that gap). Those of charged added O, of two holes and of two trapped electrons moved by up to 0.5. At the same structures, 16 r²SCAN levels differed in VASP by 0.04 eV, and 47 formation energies by 0.08 (root mean squares; 3 and 6% of that gap). From each method's conduction edge, 27 two-electron levels of added O, and of N, F or Cl in an O's place, lay on average 0.60 eV higher in r²SCAN than in the RPA with G₀W₀'s edge, and 0.42 higher in HSE06 (20 and 14% of G₀W₀'s gap). DD-PBE0's and HISS's differed from the RPA's by 2 and 4% of it (root mean squares). No energy or level of this defect in an amorphous film was compared with a measurement, so those and their trends with composition are unchecked. We found no sound measured energy of a peroxide of In, Ga or Zn. In crystals, the enthalpies of making Li₂O₂, SrO₂ and BaO₂ from their metals' oxides and O₂ were compared with measured ones, at 298 K and with r²SCAN's harmonic modes. HSE06's were too high by 0.29 eV for each added O (a root mean square; 49% of their size), which misses our bar of 0.2 eV, DD-PBE0's by 49%, HISS's by 41% and r²SCAN's by 27%. HSE06's changes between metals were off by 17% of the measured changes, within our bar of 50%. HSE06's gap of amorphous InGaZnO₄ is 21% under measured ones, and DD-PBE0's and HISS's are 8 to 9% over."], "members": [{"member": "In:Ga:Zn = 1:0:2, cooled at 10 K/ps", "note": "Over 13 of 14 sites, with a standard error of about 0.11. Hops were searched at 14 sites, which lets a form settle lower.", "r²SCAN": -0.58, "HSE06": -0.69, "DD-PBE0": -1.3, "HISS": -1.65, "HSE06, relaxed": -0.75}, {"member": "In:Ga:Zn = 1:1:4, cooled at 10 K/ps", "note": "Over 12 of 12 sites, with a standard error of about 0.11. Hops were searched at 12 sites, which lets a form settle lower.", "r²SCAN": -0.98, "HSE06": -1.16, "DD-PBE0": -1.95, "HISS": -2.05, "HSE06, relaxed": -1.22}, {"member": "In:Ga:Zn = 0:1:2, cooled at 30 K/ps", "note": "Over 14 of 14 sites, with a standard error of about 0.10. Hops were searched at 14 sites, which lets a form settle lower.", "r²SCAN": -1.69, "HSE06": -1.99, "DD-PBE0": -3.03, "HISS": -2.89, "HSE06, relaxed": -2.02}], "agreement": {"margin": 0.16, "all methods": {"on_each_member's_sign": {"agree": 3, "disagree": 0}, "on_each_pair's_order": {"agree": 3, "disagree": 0}}, "HSE06 against r²SCAN": {"on_each_member's_sign": {"agree": 3, "disagree": 0}, "on_each_pair's_order": {"agree": 3, "disagree": 0}, "mean_difference": -0.197, "mean_absolute_difference_as_percent_of_the_mean_size": 18.2, "mean_absolute_difference_in_changes_between_members_as_percent_of_their_mean_size": 17.1}, "DD-PBE0 against r²SCAN": {"on_each_member's_sign": {"agree": 3, "disagree": 0}, "on_each_pair's_order": {"agree": 3, "disagree": 0}, "mean_difference": -1.01, "mean_absolute_difference_as_percent_of_the_mean_size": 93.2, "mean_absolute_difference_in_changes_between_members_as_percent_of_their_mean_size": 55.9}, "HISS against r²SCAN": {"on_each_member's_sign": {"agree": 3, "disagree": 0}, "on_each_pair's_order": {"agree": 3, "disagree": 0}, "mean_difference": -1.11, "mean_absolute_difference_as_percent_of_the_mean_size": 102.8, "mean_absolute_difference_in_changes_between_members_as_percent_of_their_mean_size": 11.7}, "HSE06, relaxed against r²SCAN": {"on_each_member's_sign": {"agree": 3, "disagree": 0}, "on_each_pair's_order": {"agree": 3, "disagree": 0}, "mean_difference": -0.247, "mean_absolute_difference_as_percent_of_the_mean_size": 22.8, "mean_absolute_difference_in_changes_between_members_as_percent_of_their_mean_size": 14.4}}}]}